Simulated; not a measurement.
{"formula": "La2SnF8", "space_group": "C2/m", "property": "spin–orbit splittings at the band edges", "method": {"name": "r²SCAN with spin–orbit coupling", "program": "dft", "known_error": "In our tests on 11 semiconductors with no atom heavier than tellurium, r²SCAN's split-off energies were typically 5% under the measured ones (in Carrier and Wei, arXiv:cond-mat/0403409), while its gaps are usually too narrow, and its spin splittings have had only one test against measurement (Sakano et al., arXiv:1205.3005)."}, "notes": ["The bands, and so the gap, were made self-consistent with spin–orbit coupling, with no atom moved.", "The crystal has an inversion, which with time reversal keeps every level twofold, so no band's spins are split.", "Coordinates of k are in the reciprocal axes of the conventional cell.", "The remaining notes are on the crystal's structure and ground state.", "The gap of a halide in r²SCAN is typically 25 to 35% too narrow, by our tests."], "structure": {"cell": {"a": 14.515, "b": 4.006, "c": 5.841, "beta": 112.19}, "sites": [["La", "4i", 0.3286, 0, 0.3261], ["Sn", "2a", 0, 0, 0], ["F", "4i", 0.0973, 0, 0.4479], ["F", "4i", 0.1754, 0, 0.9542], ["F", "4i", 0.2896, 0, 0.6859], ["F", "4i", 0.4731, 0, 0.2219]], "relaxed_in": "r²SCAN", "starting_structure": "a calculated one from the Alexandria database"}, "values": {"r²SCAN_gap_without_the_coupling_eV": 4.67, "r²SCAN_gap_with_the_coupling_eV": 4.62, "valence_top_at": "near k = (0.17, 0.5, 0)", "conduction_bottom_at": "zone-boundary point k = (1, 0, 0)", "valence_spin_splitting_meV": 0, "valence_spin_splitting_coefficient_α_eV_Å": 0, "conduction_spin_splitting_meV": 0, "conduction_spin_splitting_coefficient_α_eV_Å": 0}, "ground_state": {"method": "r²SCAN", "program": "dft", "energy_above_hull_meV_per_atom": 64, "magnetic_order": "none"}, "notes_on_the_results": {"notes": ["Without the coupling, neither edge is a threefold level that lies clear of the other bands, so no split-off energy is given."]}, "run_times": {"this_property": ["r²SCAN+SOC single point with band energies (11 atoms, 64 k-points, with a search for the band edges over many further k-points): 12 s on 16 vCPUs (AMD EPYC)."]}}